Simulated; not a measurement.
{"formula": "Y3VO6", "space_group": "Cmc2_1", "property": "phonon spectrum", "method": {"name": "harmonic phonons by finite displacements in r²SCAN+U", "program": "The DFT code for the forces and phonopy 4.13 for the interpolation, with our own scripts for the force constants and sums", "known_error": "In our tests of r²SCAN on magnetic insulators, mostly with a U, the highest optical frequency at Γ, without any longitudinal shift, was typically 1% from the measured one and at worst 35% (17 crystals), and the entropy, which lacks the spins' part, up to 22% too low (4)."}, "notes": ["The force constants are from frozen waves at 6 distinct wavevectors, on a superlattice that is at least 10 Å across.", "The LO–TO splitting is from Born charges and ε∞ found by perturbation theory with PBEsol+U, on the crystal as relaxed in PBEsol+U, with a U of 2.4 eV on V, so the longitudinal modes and the highest frequency are less sure than the rest.", "The optical frequencies at Γ are without the shift of the longitudinal modes.", "The sums over the modes are given whether or not the crystal survives to each temperature, and leave out anharmonicity, thermal expansion and the spins' part.", "An instability between the calculated wavevectors could be missed, as could a weak one to a uniform strain.", "The Debye temperature is that of a Debye spectrum with the same mean frequency, and can lie far from the usual one, which rests on the sound waves.", "The dispersion's lines are in the reciprocal axes of the conventional cell, and run from Γ up to the wave that doubles the primitive cell. A point with * is interpolated, which is least sure for the lowest branches, and can make a real mode imaginary. At ζ = 0 the longitudinal modes have their shift for that direction.", "Wavevectors q are in the reciprocal axes of the conventional cell. After ≡ comes the shortest equivalent one.", "The remaining notes are on the crystal's structure and ground state.", "In our tests on oxides, the gap in r²SCAN with a U missed measured ones by 0.5 eV on average, and was about as often too wide as too narrow.", "r²SCAN+U can choose the wrong magnetic order, or give one to a crystal that really has none."], "caution": "The crystal's structure or ground state is in some doubt; see the notes after the results.", "structure": {"cell": {"a": 8.929, "b": 10.786, "c": 5.478}, "sites": [["Y", "4a", 0, 0.1038, 0], ["Y", "8b", 0.2032, 0.3857, 0.0537], ["V", "4a", 0, 0.3463, 0.5611], ["O", "4a", 0, 0.2763, 0.2444], ["O", "4a", 0, 0.4901, 0.8802], ["O", "8b", 0.149, 0.2539, 0.7442], ["O", "8b", 0.1588, 0.0138, 0.2773]], "relaxed_in": "r²SCAN+U (U = 1 eV on V)", "starting_structure": "a calculated one from the Alexandria database"}, "values": {"has_imaginary_modes": false, "highest_frequency_cm-1": 687, "optical_frequencies_at_gamma_cm-1": [98, 121, 121, 126, 128, 129, 147, 157, 163, 167, 178, 191, 201, 205, 208, 209, 230, 231, 238, 242, 245, 255, 272, 297, 306, 306, 307, 312, 321, 327, 332, 345, 352, 370, 377, 384, 384, 397, 411, 415, 425, 429, 434, 440, 455, 466, 488, 521, 526, 526, 545, 552, 559, 593, 621, 642, 642], "highest_longitudinal_frequency_at_gamma_cm-1": 679, "frequencies_at_zone_boundary_cm-1": {"q = (1, 0, 0) ≡ (0, 1, 0)": [59, 82, 95, 97, 113, 119, 122, 138, 143, 152, 163, 170, 173, 183, 186, 188, 190, 216, 227, 232, 235, 235, 235, 249, 256, 268, 280, 292, 304, 316, 326, 329, 331, 331, 332, 341, 348, 378, 383, 388, 400, 403, 408, 426, 443, 447, 454, 466, 494, 496, 504, 538, 540, 572, 585, 586, 613, 616, 632, 687], "q = (1/2, 1/2, 0)": [76, 79, 82, 85, 98, 123, 128, 145, 145, 153, 161, 169, 171, 174, 181, 184, 195, 206, 220, 224, 231, 246, 246, 258, 268, 275, 286, 298, 306, 310, 324, 329, 332, 337, 338, 356, 357, 370, 386, 391, 397, 406, 419, 423, 426, 449, 466, 469, 484, 509, 511, 524, 542, 557, 579, 594, 608, 615, 647, 668], "q = (0, 0, 1/2)": [80, 80, 95, 95, 107, 107, 133, 133, 135, 135, 150, 150, 181, 181, 199, 199, 213, 213, 225, 225, 229, 229, 267, 267, 274, 274, 302, 302, 304, 304, 334, 334, 338, 338, 367, 367, 386, 386, 405, 405, 419, 419, 440, 440, 450, 450, 458, 458, 481, 481, 503, 503, 544, 544, 555, 555, 616, 616, 665, 665], "q = (1, 0, 1/2)": [91, 91, 124, 124, 130, 130, 137, 137, 147, 147, 162, 162, 196, 196, 197, 197, 213, 213, 218, 218, 229, 229, 245, 245, 256, 256, 296, 296, 314, 314, 340, 340, 342, 342, 366, 366, 387, 387, 404, 404, 415, 415, 442, 442, 442, 442, 452, 452, 473, 473, 498, 498, 550, 550, 570, 570, 607, 607, 659, 659], "q = (1/2, 1/2, 1/2)": [94, 94, 111, 111, 125, 125, 138, 138, 147, 147, 155, 155, 177, 177, 202, 202, 214, 214, 221, 221, 237, 237, 244, 244, 270, 270, 299, 299, 309, 309, 340, 340, 353, 353, 365, 365, 382, 382, 398, 398, 409, 409, 435, 435, 448, 448, 463, 463, 482, 482, 497, 497, 537, 537, 577, 577, 607, 607, 658, 658]}, "dispersion_cm-1": {"(ζ, 0, 0)": {"ζ = 0": [0, 0, 0, 98, 121, 121, 126, 128, 129, 150, 157, 163, 167, 178, 191, 201, 208, 209, 225, 230, 231, 238, 244, 245, 255, 277, 297, 306, 306, 307, 312, 327, 330, 332, 345, 370, 377, 381, 384, 397, 404, 415, 425, 429, 434, 440, 446, 455, 488, 521, 521, 526, 527, 545, 559, 593, 621, 627, 641, 642], "ζ = 1/2*": [50, 61, 98, 103, 110, 114, 120, 131, 139, 152, 163, 168, 172, 177, 178, 194, 201, 212, 224, 230, 234, 241, 242, 248, 256, 279, 287, 302, 310, 315, 325, 327, 329, 332, 338, 356, 358, 379, 384, 394, 399, 402, 416, 421, 428, 448, 463, 470, 487, 508, 508, 536, 538, 549, 572, 600, 612, 621, 636, 667], "ζ = 1": [59, 82, 95, 97, 113, 119, 122, 138, 143, 152, 163, 170, 173, 183, 186, 188, 190, 216, 227, 232, 235, 235, 235, 249, 256, 268, 280, 292, 304, 316, 326, 329, 331, 331, 332, 341, 348, 378, 383, 388, 400, 403, 408, 426, 443, 447, 454, 466, 494, 496, 504, 538, 540, 572, 585, 586, 613, 616, 632, 687]}, "(0, ζ, 0)": {"ζ = 0": [0, 0, 0, 98, 121, 121, 126, 129, 132, 147, 158, 163, 167, 178, 191, 201, 205, 208, 210, 231, 238, 242, 245, 255, 260, 272, 297, 306, 306, 307, 312, 321, 332, 332, 346, 352, 370, 377, 384, 384, 411, 415, 425, 429, 434, 440, 452, 466, 486, 521, 526, 527, 541, 552, 559, 584, 593, 621, 642, 679], "ζ = 1/2*": [39, 49, 85, 103, 116, 118, 126, 134, 139, 156, 158, 166, 169, 174, 183, 192, 201, 201, 224, 226, 228, 244, 244, 263, 267, 270, 282, 293, 306, 309, 315, 328, 328, 333, 344, 350, 355, 377, 383, 393, 397, 409, 422, 426, 441, 442, 452, 467, 491, 502, 510, 531, 541, 571, 574, 592, 592, 618, 640, 683], "ζ = 1": [59, 82, 95, 97, 113, 119, 122, 138, 143, 152, 163, 170, 173, 183, 186, 188, 190, 216, 227, 232, 235, 235, 235, 249, 256, 268, 280, 292, 304, 316, 326, 329, 331, 331, 332, 341, 348, 378, 383, 388, 400, 403, 408, 426, 443, 447, 454, 466, 494, 496, 504, 538, 540, 572, 585, 586, 613, 616, 632, 687]}, "(0, 0, ζ)": {"ζ = 0": [0, 0, 0, 98, 121, 121, 128, 129, 141, 147, 157, 166, 178, 186, 191, 201, 205, 209, 213, 230, 231, 238, 242, 245, 255, 272, 299, 306, 306, 312, 312, 321, 327, 345, 352, 364, 377, 384, 384, 397, 404, 411, 416, 425, 429, 440, 455, 466, 488, 521, 521, 526, 543, 545, 552, 593, 614, 621, 641, 676], "ζ = 1/4*": [49, 50, 95, 105, 110, 117, 124, 131, 136, 137, 161, 162, 163, 183, 186, 210, 211, 212, 221, 223, 232, 236, 256, 258, 270, 275, 296, 306, 308, 312, 315, 320, 332, 341, 354, 368, 376, 395, 395, 401, 409, 419, 428, 430, 437, 439, 450, 468, 478, 511, 511, 516, 543, 547, 548, 580, 613, 622, 650, 673], "ζ = 1/2": [80, 80, 95, 95, 107, 107, 133, 133, 135, 135, 150, 150, 181, 181, 199, 199, 213, 213, 225, 225, 229, 229, 267, 267, 274, 274, 302, 302, 304, 304, 334, 334, 338, 338, 367, 367, 386, 386, 405, 405, 419, 419, 440, 440, 450, 450, 458, 458, 481, 481, 503, 503, 544, 544, 555, 555, 616, 616, 665, 665]}}, "density_of_states": {"bin_width_cm-1": 40, "percent_of_modes": [0, 2, 7, 9, 8, 10, 7, 7, 8, 8, 8, 6, 5, 4, 4, 3, 3, 0]}, "mean_frequency_cm-1": 327, "mean_frequency_by_element_cm-1": {"Y": 191, "V": 276, "O": 404}, "debye_temperature_of_the_mean_frequency_K": 628, "widest_gap_cm-1": 0, "zero_point_energy_meV_per_atom": 60.9, "vibrational_free_energy_meV_per_atom": {"50 K": 61, "100 K": 59, "200 K": 51, "298 K": 34, "600 K": -55, "1000 K": -228}, "vibrational_entropy_J_per_K_mol_atoms": {"50 K": 1.0, "100 K": 4.4, "200 K": 12.7, "298 K": 19.9, "600 K": 35.3, "1000 K": 47.5}, "isochoric_heat_capacity_J_per_K_mol_atoms": {"50 K": 2.5, "100 K": 8.0, "200 K": 16.0, "298 K": 19.9, "600 K": 23.5, "1000 K": 24.4}, "isochoric_specific_heat_at_298_K_J_per_g_K": 0.481, "mean_on_site_force_constant_N_per_m": {"Y": 237, "V": 284, "O": 172}, "rms_displacement_along_one_axis_at_298_K_Å": {"Y": 0.068, "V": 0.067, "O": 0.08}, "rms_displacement_along_one_axis_at_0_K_Å": {"Y": 0.035, "V": 0.039, "O": 0.056}, "rms_displacement_by_axis_at_298_K_Å": {"Y": {"a": 0.07, "b": 0.066, "c": 0.067}, "V": {"a": 0.07, "b": 0.068, "c": 0.063}, "O": {"a": 0.083, "b": 0.079, "c": 0.078}}}, "ground_state": {"method": "r²SCAN+U", "program": "dft", "energy_above_hull_meV_per_atom": 82, "magnetic_order": "antiferromagnetic"}, "notes_on_the_results": {"notes": ["The zone's boundary is listed only where a wave doubles the cell. The softest mode there has 76% of its kinetic energy on Y and 21% on O. O moves furthest.", "The spectrum has no gap wider than 6 cm⁻¹.", "The forces are those of its calculated antiferromagnetic order at 0 K.", "The remaining notes are on the crystal's structure and ground state.", "Another structure of this formula, one from Alexandria in space group R-3, lies 60 meV per atom below the crystal."]}, "run_times": {"this_property": ["r²SCAN+U single point, 146 runs (spin-polarised): from 44 s (40 atoms, 64 k-points) to 5.3 min (80 atoms, 32 k-points) on 16 vCPUs, summing to 6.2 h.", "PBEsol+U single point, 2 runs (40 atoms, 24 k-points, spin-polarised): 37 to 49 s each on 4 vCPUs (Intel Xeon).", "PBEsol+U single point (40 atoms, 90 k-points, spin-polarised): 36 s on 16 vCPUs (Intel Xeon).", "PBEsol+U search for the lowest filling of the orbitals (40 atoms, 4 k-points, spin-polarised, light settings): 2.5 min on 4 vCPUs (Intel Xeon).", "PBEsol+U relaxation (40 atoms, 24 k-points, spin-polarised, 8 steps): 34 s on 16 vCPUs (Intel Xeon).", "PBEsol+U single point with band energies, 2 runs (40 atoms, 90 k-points, spin-polarised): 57 s (bands at 16 k-points) and 86 s (bands at 59 k-points) on 16 vCPUs (Intel Xeon).", "PBEsol+U DFPT permittivity and Born charges with their ground state (40 atoms, 45 k-points, further k-points of its own for the field's response, spin-polarised): 2.5 min on 16 vCPUs (Intel Xeon).", "phonopy, phonon spectrum and thermal properties from given force constants (20 atoms): 5 s on 4 vCPUs (AMD EPYC).", "phonopy, phonon density of states from given force constants (20 atoms): 3 s on 4 vCPUs (AMD EPYC).", "phonopy, phonon dispersion from given force constants (20 atoms): 2 s on 4 vCPUs (AMD EPYC).", "Together these used 101 vCPU-hours."]}}